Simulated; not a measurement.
{"formula": "NaS2", "space_group": "I-42d", "property": "surface energy and band edges", "of": {"face": "(1 1 2)", "terminations": ["Na, with S at 0.48 Å beneath it as cut", "Na, with Na at 0.35 Å and S at 0.45 Å beneath it as cut"]}, "method": {"name": "r²SCAN on a slab", "program": "dft"}, "notes": ["The cut parts a slightly buckled plane of atoms, and a face that ends in the whole plane can have very different values.", "The cut breaks 19.6 Na–S (2.83 to 3.53 Å) bonds per nm², for the two new faces together.", "The slab's two sides differ, so its energy and stress are their means, and any pair of numbers is in the order of the terminations.", "The slab is bare and stoichiometric. A learned potential (PET-OMat) chose its cut.", "The remaining notes are on the crystal's structure and ground state.", "The gap in r²SCAN is typically 20 to 30% too narrow, by our tests."], "caution": "Some of these results are doubtful; see the notes after them.", "structure": {"cell": {"a": 9.622, "c": 11.714}, "sites": [["Na", "8c", 0, 0, 0.1747], ["Na", "8d", 0.2708, 0.25, 0.125], ["S", "16e", 0.0325, 0.2531, 0.2968], ["S", "16e", 0.1171, 0.6468, 0.6483]], "relaxed_in": "r²SCAN", "starting_structure": "a measured one from the Crystallography Open Database", "slab": {"atoms": 120, "thickness_A": 22.2, "surface_cell": {"a": 8.98, "b": 13.61, "gamma": 90.0}}}, "values": {"mean_surface_energy_J_per_m2": null, "ionisation_energy_eV": null, "electron_affinity_eV": null}, "ground_state": {"method": "r²SCAN", "program": "dft", "energy_above_hull_meV_per_atom": 0, "magnetic_order": "none"}, "notes_on_the_results": {"notes": ["As cut, the slab has an electric field inside, from a polar cut or from charge that passes between its sides, and it wasn't relaxed. Another termination of this face needn't have one. Such a field tilts a slab's levels, and makes its energy depend on its thickness. So its figures are unreliable, and none is given as a value."], "on_the_method": {"known_error": "None applies, since it gives no value."}}, "run_times": {"this_property": ["The learned potential PET-OMat, first guess at the structure, which DFT may not use (24 atoms): 10 s on 4 vCPUs (AMD EPYC).", "The learned potential PET-OMat, screening and relaxations of candidate slabs, 4 runs (at most 128 atoms): from 2.0 min (1 face) to 8.6 min (13 faces) on 16 vCPUs (AMD EPYC), summing to 15 min.", "r²SCAN relaxation in a fixed cell, 3 runs (48 atoms, 4 k-points, cell with vacuum): from 49 s (5 steps) to 57 s (6 steps) on 4 vCPUs, summing to 2.6 min.", "r²SCAN relaxation in a fixed cell (72 atoms, 4 k-points, cell with vacuum, 7 steps): 2.1 min on 16 vCPUs (Intel Xeon).", "r²SCAN single point, 2 runs (48 atoms, 9 k-points, cell with vacuum): 14 to 15 s each on 16 vCPUs (AMD EPYC).", "r²SCAN single point, 4 runs: from 21 s (24 atoms, 45 k-points) to 76 s (48 atoms, 9 k-points, cell with vacuum) on 4 vCPUs, summing to 2.5 min.", "r²SCAN single point (72 atoms, 6 k-points, cell with vacuum): 4 s on one H100 GPU.", "r²SCAN relaxation in a fixed cell, 4 runs (4 k-points, cell with vacuum): from 28 s (72 atoms, 6 steps) to 1.7 min (120 atoms, 6 steps) on 16 vCPUs (AMD EPYC), summing to 3.1 min.", "r²SCAN single point, 15 runs: from 13 s (48 atoms, 4 k-points, cell with vacuum) to 4.3 min (120 atoms, 28 k-points, cell with vacuum) on 16 vCPUs (AMD EPYC), summing to 20 min.", "r²SCAN single point, 3 runs: from 19 s (24 atoms, 36 k-points) to 36 s (48 atoms, 4 k-points, cell with vacuum) on 4 vCPUs (AMD EPYC), summing to 84 s.", "r²SCAN single point with band energies, 4 runs (cell with vacuum): from 32 s (72 atoms, 9 k-points, bands at 8 k-points) to 3.2 min (120 atoms, 6 k-points, bands at 17 k-points) on 16 vCPUs (AMD EPYC), summing to 5.5 min.", "r²SCAN single point with band energies (24 atoms, 16 k-points, bands at 1 k-point): 11 s on 4 vCPUs (AMD EPYC).", "HSE06 single point with band energies (24 atoms, 16 k-points, bands at 5 k-points): 42 s on 16 vCPUs (AMD EPYC).", "HSE06 single point, 4 runs (cell with vacuum): from 55 s (48 atoms, 4 k-points) to 79 s (72 atoms, 2 k-points) on 16 vCPUs (AMD EPYC), summing to 4.6 min.", "Together these used 14 vCPU-hours and 4 s of an H100.", "These runs were for 7 cuts of its faces together."]}}